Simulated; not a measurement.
{"formula": "LiDyO2", "space_group": "P2_1/c", "property": "infrared spectrum", "method": {"name": "r²SCAN, from the harmonic vibrations at Γ and the Born charges", "program": "our DFT code", "known_error": "In our tests of r²SCAN on 200 measured infrared and Raman lines of 41 crystals, half of the frequencies were within 1.6% and nine in ten within 7%, soft ones worst, but no intensity was compared with a measurement; none of those tests used our PAW files with 4f in the core."}, "notes": ["By symmetry, the optical modes are 12Ag + 12Bg, seen in Raman spectra alone; and 11Au + 10Bu, seen in infrared spectra alone.", "Only a few kinds of bond are examined in naming a mode's motion, so it may also stretch others.", "The lines are at their harmonic, transverse frequencies. Stability away from Γ wasn't calculated. Intensities are areas, averaged over directions and for a mole of the formula as it's written. A relative one has the largest as 100, and is null where symmetry forbids the line. Brackets give the direction of the field that is absorbed. Only the main shares of the kinetic energy are given.", "The remaining notes are on the crystal's structure and ground state.", "A real form can lie above another if it is made at high pressure or temperature. DFT can also misrank two forms, as r²SCAN puts rutile above anatase, and hcp Co above bcc.", "Dy is calculated as trivalent, with its 4f electrons held in the core, so their moment and levels are left out. Its PAW file is pslibrary's, regenerated with an added f projector that was set by agreement with VASP.", "The gap in r²SCAN is usually too narrow, but the 4f levels that are left out, above all Pr's and Tb's, can really lie inside a wide gap, and make the real one narrower still."], "caution": "The crystal's structure or ground state is in some doubt; see the notes after the results.", "values": {"infrared_active_lines": 21, "strongest_line_cm-1": 281, "its_intensity_km_per_mol": 607, "total_intensity_km_per_mol": 2797, "highest_polar_longitudinal_frequency_cm-1": 709, "lines": [{"frequency_cm-1": 95, "symmetry": "Au (∥ b)", "relative_intensity": 0, "raman_active": false, "kinetic_energy": "Dy 88%"}, {"frequency_cm-1": 96, "symmetry": "Ag", "relative_intensity": null, "raman_active": true, "kinetic_energy": "Dy 87%"}, {"frequency_cm-1": 108, "symmetry": "Ag", "relative_intensity": null, "raman_active": true, "kinetic_energy": "Dy 87%"}, {"frequency_cm-1": 113, "symmetry": "Bg", "relative_intensity": null, "raman_active": true, "kinetic_energy": "Dy 88%"}, {"frequency_cm-1": 125, "symmetry": "Bu (⊥ b)", "relative_intensity": 4, "raman_active": false, "kinetic_energy": "Dy 69%, Li 25%"}, {"frequency_cm-1": 144, "symmetry": "Bg", "relative_intensity": null, "raman_active": true, "kinetic_energy": "Dy 90%"}, {"frequency_cm-1": 157, "symmetry": "Ag", "relative_intensity": null, "raman_active": true, "kinetic_energy": "Dy 85%"}, {"frequency_cm-1": 160, "symmetry": "Bg", "relative_intensity": null, "raman_active": true, "kinetic_energy": "Dy 63%, Li 26%"}, {"frequency_cm-1": 177, "symmetry": "Au (∥ b)", "relative_intensity": 0, "raman_active": false, "kinetic_energy": "Dy 83%"}, {"frequency_cm-1": 206, "symmetry": "Ag", "relative_intensity": null, "raman_active": true, "kinetic_energy": "Li 86%"}, {"frequency_cm-1": 210, "symmetry": "Bu (⊥ b)", "relative_intensity": 8, "raman_active": false, "kinetic_energy": "Li 68%, Dy 28%"}, {"frequency_cm-1": 215, "symmetry": "Bg", "relative_intensity": null, "raman_active": true, "kinetic_energy": "Dy 41%, Li 39%, O 20%"}, {"frequency_cm-1": 225, "symmetry": "Au (∥ b)", "relative_intensity": 2, "raman_active": false, "kinetic_energy": "Li 53%, O 35%"}, {"frequency_cm-1": 253, "symmetry": "Au (∥ b)", "relative_intensity": 0, "raman_active": false, "kinetic_energy": "O 78%"}, {"frequency_cm-1": 263, "symmetry": "Ag", "relative_intensity": null, "raman_active": true, "kinetic_energy": "O 86%"}, {"frequency_cm-1": 271, "symmetry": "Ag", "relative_intensity": null, "raman_active": true, "kinetic_energy": "O 80%"}, {"frequency_cm-1": 281, "symmetry": "Bu (⊥ b)", "relative_intensity": 100, "raman_active": false, "kinetic_energy": "O 80%, Dy 16%"}, {"frequency_cm-1": 284, "symmetry": "Bg", "relative_intensity": null, "raman_active": true, "kinetic_energy": "O 80%"}, {"frequency_cm-1": 300, "symmetry": "Au (∥ b)", "relative_intensity": 57, "raman_active": false, "kinetic_energy": "O 76%, Dy 18%"}, {"frequency_cm-1": 303, "symmetry": "Bu (⊥ b)", "relative_intensity": 78, "raman_active": false, "kinetic_energy": "O 76%, Dy 16%"}, {"frequency_cm-1": 339, "symmetry": "Ag", "relative_intensity": null, "raman_active": true, "kinetic_energy": "O 84%"}, {"frequency_cm-1": 339, "symmetry": "Bu (⊥ b)", "relative_intensity": 1, "raman_active": false, "kinetic_energy": "O 92%"}, {"frequency_cm-1": 357, "symmetry": "Au (∥ b)", "relative_intensity": 0, "raman_active": false, "kinetic_energy": "O 71%, Li 26%"}, {"frequency_cm-1": 378, "symmetry": "Bg", "relative_intensity": null, "raman_active": true, "kinetic_energy": "O 88%"}, {"frequency_cm-1": 391, "symmetry": "Bg", "relative_intensity": null, "raman_active": true, "kinetic_energy": "O 60%, Li 37%"}, {"frequency_cm-1": 392, "symmetry": "Bu (⊥ b)", "relative_intensity": 21, "raman_active": false, "kinetic_energy": "O 82%"}, {"frequency_cm-1": 393, "symmetry": "Au (∥ b)", "relative_intensity": 9, "raman_active": false, "kinetic_energy": "O 83%, Li 15%"}, {"frequency_cm-1": 398, "symmetry": "Ag", "relative_intensity": null, "raman_active": true, "kinetic_energy": "O 95%"}, {"frequency_cm-1": 425, "symmetry": "Ag", "relative_intensity": null, "raman_active": true, "kinetic_energy": "O 52%, Li 46%", "motion": "stretches Li–O"}, {"frequency_cm-1": 430, "symmetry": "Bu (⊥ b)", "relative_intensity": 30, "raman_active": false, "kinetic_energy": "Li 58%, O 41%", "motion": "stretches Li–O"}, {"frequency_cm-1": 441, "symmetry": "Au (∥ b)", "relative_intensity": 14, "raman_active": false, "kinetic_energy": "O 57%, Li 42%"}, {"frequency_cm-1": 450, "symmetry": "Bg", "relative_intensity": null, "raman_active": true, "kinetic_energy": "O 81%, Li 18%", "motion": "stretches Li–O"}, {"frequency_cm-1": 453, "symmetry": "Au (∥ b)", "relative_intensity": 25, "raman_active": false, "kinetic_energy": "O 71%, Li 28%"}, {"frequency_cm-1": 460, "symmetry": "Bu (⊥ b)", "relative_intensity": 27, "raman_active": false, "kinetic_energy": "O 80%, Li 18%"}, {"frequency_cm-1": 466, "symmetry": "Ag", "relative_intensity": null, "raman_active": true, "kinetic_energy": "O 63%, Li 35%"}, {"frequency_cm-1": 469, "symmetry": "Bg", "relative_intensity": null, "raman_active": true, "kinetic_energy": "O 81%, Li 18%"}, {"frequency_cm-1": 480, "symmetry": "Bg", "relative_intensity": null, "raman_active": true, "kinetic_energy": "O 61%, Li 38%"}, {"frequency_cm-1": 498, "symmetry": "Au (∥ b)", "relative_intensity": 43, "raman_active": false, "kinetic_energy": "O 88%"}, {"frequency_cm-1": 519, "symmetry": "Ag", "relative_intensity": null, "raman_active": true, "kinetic_energy": "O 91%"}, {"frequency_cm-1": 572, "symmetry": "Bu (⊥ b)", "relative_intensity": 23, "raman_active": false, "kinetic_energy": "Li 86%", "motion": "stretches Li–O"}, {"frequency_cm-1": 574, "symmetry": "Bg", "relative_intensity": null, "raman_active": true, "kinetic_energy": "Li 74%, O 26%", "motion": "stretches Li–O"}, {"frequency_cm-1": 586, "symmetry": "Ag", "relative_intensity": null, "raman_active": true, "kinetic_energy": "Li 86%", "motion": "stretches Li–O"}, {"frequency_cm-1": 589, "symmetry": "Au (∥ b)", "relative_intensity": 8, "raman_active": false, "kinetic_energy": "Li 82%, O 16%", "motion": "stretches Li–O"}, {"frequency_cm-1": 631, "symmetry": "Bu (⊥ b)", "relative_intensity": 8, "raman_active": false, "kinetic_energy": "O 94%"}, {"frequency_cm-1": 640, "symmetry": "Bg", "relative_intensity": null, "raman_active": true, "kinetic_energy": "O 85%"}]}, "structure": {"cell": {"a": 6.207, "b": 6.085, "c": 6.314, "beta": 119.75}, "sites": [["Li", "4e", 0.2018, 0.1594, 0.4251], ["Dy", "4e", 0.2696, 0.6321, 0.526], ["O", "4e", 0.0491, 0.6068, 0.7365], ["O", "4e", 0.4834, 0.1784, 0.1436]], "relaxed_in": "r²SCAN", "starting_structure": "a calculated one from the Materials Project"}, "ground_state": {"method": "r²SCAN", "program": "our DFT code", "energy_above_hull_meV_per_atom": 13, "magnetic_order_without_4f_moments": "none"}, "notes_on_the_results": {"notes": ["The Born charges, as means over directions and each element's atoms, are 1.00 for Li, 3.64 for Dy and −2.32 for O. A line's dipole needn't follow from the mean Born charges, since their principal values run from −3.23 to −1.49 for O.", "The remaining notes are on the crystal's structure and ground state.", "The crystal lies 13 meV per atom above another structure of this formula, one from the Materials Project in space group Pnma."]}, "run_times": {"this_property": ["Our DFT code, r²SCAN DFPT Γ-point phonons, permittivity and Born charges with their ground state (16 atoms, 48 k-points, 96-point k-mesh for the field's response in a reduced basis, 384-point k-mesh for the sum of the electric susceptibility): 6.0 min on 16 vCPUs (Intel Xeon)."]}}